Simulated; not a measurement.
{"formula": "CsYBe2F8", "space_group": "R32", "property": "spin–orbit splittings at the band edges", "method": {"name": "r²SCAN with spin–orbit coupling", "program": "dft", "known_error": "In our tests on 11 semiconductors with no atom heavier than tellurium, r²SCAN's split-off energies were typically 5% under the measured ones (in Carrier and Wei, arXiv:cond-mat/0403409), while its gaps are usually too narrow, and its spin splittings have had only one test against measurement (Sakano et al., arXiv:1205.3005)."}, "notes": ["The bands, and so the gap, were made self-consistent with spin–orbit coupling, with no atom moved.", "Coordinates of k are in the reciprocal axes of the conventional cell.", "The remaining notes are on the crystal's structure and ground state.", "The gap of a halide in r²SCAN is typically 25 to 35% too narrow, by our tests."], "values": {"r²SCAN_gap_without_the_coupling_eV": 7.52, "r²SCAN_gap_with_the_coupling_eV": 7.47, "valence_top_at": "near k = (0, 0, 1)", "conduction_bottom_at": "Γ", "valence_spin_splitting_meV": 36, "valence_spin_splitting_coefficient_α_eV_Å": 0.18, "conduction_spin_splitting_meV": 0, "conduction_spin_splitting_coefficient_α_eV_Å": "under 0.05"}, "structure": {"cell": {"a": 5.002, "c": 26.777}, "sites": [["Cs", "3a", 0, 0, 0], ["Y", "3b", 0, 0, 0.5], ["Be", "6c", 0, 0, 0.2405], ["F", "6c", 0, 0, 0.2958], ["F", "18f", 0.032, 0.3887, 0.8843]], "relaxed_in": "r²SCAN", "starting_structure": "a calculated one from the Alexandria database"}, "ground_state": {"method": "r²SCAN", "program": "dft", "energy_above_hull_meV_per_atom": 55, "magnetic_order": "none"}, "notes_on_the_results": {"notes": ["Without the coupling, neither edge is a threefold level that lies clear of the other bands, so no split-off energy is given.", "Spins at the valence edge: the band's two branches lie 36 meV apart. The edge lies 0.117 Å⁻¹ from the zone-boundary point k = (0, 0, 1.5), where time reversal makes them meet, and 14 meV higher than the band there. Near that point they part by 2αk, with a linear coefficient α of 0.18 eV Å along [0 0 1] and next to nothing across it. The spins keep mostly to one axis, along [0 0 1]. Their component along it makes up 100% of their squared length, with each direction of k weighted by its splitting squared. Rashba's pattern makes up 0% of the spins' squared length, with the same weights.", "Spins at the conduction edge: the band's two branches lie within 1 meV of each other. Near Γ they have no splitting that is linear in k, or one with a coefficient under 0.05 eV Å."]}, "run_times": {"this_property": ["r²SCAN+SOC single point with band energies (12 atoms, 49 k-points, with a search for the band edges over many further k-points): 13 s on 16 vCPUs (AMD EPYC)."]}}